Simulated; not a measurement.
{"formula": "ZrTiNb3", "space_group": "Cmcm", "property": "relaxed structure and formation energy", "method": {"name": "r²SCAN", "program": "dft", "known_error": "On alloys and other crystals with few anions or none in our tests, it missed measured formation enthalpies by 0.05 eV per atom and volumes by 1.5% on average. Its competing phases and elements may have used any of our builds. Put on one zero, their energies agreed within 0.13 meV per atom in nine of ten, but about one magnetic run in fifty ended in another state."}, "notes": ["A learned potential took the relaxation's first steps, and DFT finished it. No distortion of lower symmetry was looked for, except any that an order of spins or orbitals brings, so the crystal may be unstable against one.", "The hull is built from a list of measured and predicted phases of these elements, in the same method. Most of those were relaxed by a learned potential and then loosely by DFT, which in a few left the potential's cell as it was.", "In our tests the cohesive energies of 22 transition metals missed by 0.4 eV per atom on average, and a compound carries its elements' errors in proportion.", "The states at the Fermi level are averaged over about 0.1 eV.", "A label such as Nb1 counts that element's sites, in the structure's order.", "The formation energy is relative to ω-Zr (lower in r²SCAN than its usual form), ω-Ti (lower in r²SCAN than its usual form) and bcc Nb.", "Our list of phases has no other structure of this formula, so none was compared."], "caution": "Some of these results are doubtful; see the notes after them.", "structure": {"cell": {"a": 4.738, "b": 16.482, "c": 4.788}, "sites": [["Zr", "4c", 0, 0.0538, 0.25], ["Ti", "4c", 0, 0.2505, 0.25], ["Nb", "4c", 0, 0.4438, 0.25], ["Nb", "4c", 0, 0.6536, 0.25], ["Nb", "4c", 0, 0.8455, 0.25]], "relaxed_in": "r²SCAN", "before_relaxation": {"source": "a calculated one from the Alexandria database", "space_group": "Cmcm", "cell": {"a": 4.759, "b": 16.453, "c": 4.788}, "sites": [["Zr", "4c", 0, 0.054, 0.25], ["Ti", "4c", 0, 0.2504, 0.25], ["Nb", "4c", 0, 0.4441, 0.25], ["Nb", "4c", 0, 0.6537, 0.25], ["Nb", "4c", 0, 0.8447, 0.25]]}}, "values": {"formation_energy_eV_per_atom": 0.109, "energy_above_hull_meV_per_atom": 109, "cohesive_energy_eV_per_atom": 5.83, "band_gap_eV": 0.0, "states_at_fermi_level_per_eV_per_atom": 1.61, "unenhanced_sommerfeld_coefficient_mJ_per_K2_per_mol_of_atoms": 3.81, "density_g_per_cm3": 7.42, "volume_Å3_per_atom": 18.7, "magnetic_order": "antiferromagnetic", "kind_of_order_is_decided_in_this_method": true, "net_moment_μB_per_formula_unit": 0.0, "dimensions_of_bonding": 3, "is_polar": false, "nearest_neighbours_Å": {"Ti–Nb": 2.84, "Nb–Nb": 2.87, "Zr–Nb": 2.88}, "neighbours": {"Zr": "11 Nb (6 at 2.88 to 2.98 and 5 at 3.37 to 3.43 Å), 2 Zr at 2.98 Å and 1 Ti at 3.24 Å", "Ti": "9 Nb at 2.84 to 3.19 Å, 1 Zr at 3.24 Å and 4 Ti at 3.37 Å", "Nb1": "7 Nb (6 at 2.87 to 3.03 and 1 at 3.46 Å), 6 Zr (2 at 2.98 and 4 at 3.37 Å) and 1 Ti at 3.19 Å", "Nb2": "4 Ti (2 at 2.86 and 2 at 2.87 Å), 8 Nb at 2.88 to 3.46 Å and 2 Zr at 2.88 Å", "Nb3": "4 Ti (2 at 2.84 and 2 at 2.87 Å), 7 Nb (2 at 2.87, 1 at 3.16 and 4 at 3.37 Å) and 3 Zr (2 at 2.91 and 1 at 3.43 Å)"}, "lowest_mixture_of_other_formulas": [{"formula": "Nb", "share_of_atoms": 0.6}, {"formula": "Ti", "share_of_atoms": 0.2}, {"formula": "Zr", "share_of_atoms": 0.2}], "energy_above_that_mixture_meV_per_atom": 109}, "notes_on_the_results": {"notes": ["DFT often gives a metal weak moments that the real one lacks, so this one's may not be real."]}, "run_times": {"relaxation_and_ground_state": ["The learned potential PET-MAD, first guess at the structure, which DFT may not use (10 atoms): 14 s on 4 vCPUs (AMD EPYC).", "r²SCAN single point, 14 runs (10 atoms): from 17 s (192 k-points, light settings) to 65 s (192 k-points, spin-polarised, light settings) on 4 vCPUs (Intel Xeon), summing to 9.7 min.", "r²SCAN single point, 4 runs (spin-polarised): from 33 s (20 atoms, 96 k-points, light settings) to 68 s (10 atoms, 540 k-points) on 16 vCPUs (Intel Xeon), summing to 2.9 min.", "r²SCAN relaxation, 5 runs (10 atoms): from 12 s (540 k-points, 5 steps) to 1.8 min (540 k-points, spin-polarised, 5 steps) on 16 vCPUs, summing to 4.1 min.", "r²SCAN single point with band energies (10 atoms, 540 k-points, bands at 202 k-points, spin-polarised): 2.6 min on 16 vCPUs (Intel Xeon).", "Together these used 3.2 vCPU-hours."]}}